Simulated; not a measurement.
{"formula": "AgCoTe2", "space_group": "R-3m", "property": "plasma frequency and Fermi velocity", "method": {"name": "r²SCAN+rVV10", "program": "The DFT code and BoltzTraP2 26.3.1", "known_error": "In our tests on 28 metals, its plasma frequencies missed the measured ones by 13% in the median and were mostly too high, most of all in the magnets Fe and FeSn, at 1.7 and 2.6 times the measured."}, "notes": ["BoltzTraP2 interpolated the bands from 256 irreducible k-points. The sums over the Fermi surface are at 300 K, without spin–orbit coupling. The plasma frequency is Drude's, unscreened. All electrons are taken to have one mean free path λ, which isn't calculated. Correlations that make electrons heavier are left out."], "values": {"plasma_frequency_eV": 2.31, "rms_fermi_velocity_1e5_m_per_s": 3.52, "resistivity_times_mean_free_path_1e-16_ohm_m2": 35.0, "lowest_plasma_frequency_eV": 1.93, "highest_plasma_frequency_eV": 2.48, "resistivity_times_mean_free_path_along_best_axis_1e-16_ohm_m2": 30.8, "resistivity_times_mean_free_path_along_worst_axis_1e-16_ohm_m2": 48.2}, "structure": {"cell": {"a": 3.768, "c": 23.825}, "sites": [["Ag", "3a", 0, 0, 0], ["Co", "3b", 0, 0, 0.5], ["Te", "6c", 0, 0, 0.1116]], "relaxed_in": "r²SCAN+rVV10", "starting_structure": "a calculated one from the Alexandria database"}, "ground_state": {"method": "r²SCAN+rVV10", "program": "dft", "energy_above_hull_meV_per_atom": 134, "magnetic_order": "none"}, "notes_on_the_results": {"notes": ["The plasma frequency is 2.48 eV in the ab plane and 1.93 along c, with a root mean square of 2.31. On their own k-mesh, these sums have 0.40 states per eV and atom at the Fermi level.", "The resistivity times λ is 30.8 × 10⁻¹⁶ Ω m² in the ab plane and 48.2 along c, with a harmonic mean of 35.0."]}, "run_times": {"this_property": ["r²SCAN+rVV10 single point with band energies, 3 runs (4 atoms, 512 k-points): from 13 s (bands at 88 k-points) to 26 s (bands at 320 k-points) on 4 vCPUs (Intel Xeon), summing to 60 s.", "BoltzTraP2, band interpolation and Boltzmann transport, 2 runs (4 atoms, 3 bands): 3 s (88 irreducible k-points) and 5 s (256 irreducible k-points) on 4 vCPUs (AMD EPYC).", "Together these used 4.5 vCPU-minutes."]}}